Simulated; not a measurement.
{"formula": "RbRuCl6", "space_group": "Cccm", "property": "band gap", "method": {"name": "HSE06, without phonons or spin–orbit coupling", "program": "dft", "known_error": "In our one test on a magnet of a 4d or 5d metal HSE06's gap was about 2 eV wider than the measured one, and in 44 magnetic insulators of 3d metals it missed by 0.7 eV on average."}, "notes": ["Whether the gap is direct is judged in the zone of the magnetic cell, which is twice as large as the crystal's primitive cell and folds its bands.", "The remaining notes are on the crystal's structure and ground state.", "r²SCAN+rVV10 can choose the wrong magnetic order, or give one to a crystal that really has none."], "caution": "The crystal's structure or ground state is in some doubt; see the notes after the results.", "structure": {"cell": {"a": 8.18, "b": 10.545, "c": 10.455}, "sites": [["Rb", "4a", 0, 0, 0.25], ["Ru", "4e", 0.25, 0.25, 0], ["Cl", "8k", 0.25, 0.25, 0.221], ["Cl", "8l", 0.0294, 0.7781, 0], ["Cl", "8l", 0.2139, 0.4665, 0]], "relaxed_in": "r²SCAN+rVV10", "starting_structure": "a calculated one from the Alexandria database"}, "values": {"band_gap_eV": 1.81, "gap_type": "direct", "least_direct_gap_eV": 1.81}, "ground_state": {"method": "r²SCAN+rVV10", "program": "dft", "energy_above_hull_meV_per_atom": 25, "band_gap_eV": 0.97, "magnetic_order": "antiferromagnetic"}, "notes_on_the_results": {"notes": ["The remaining notes are on the crystal's structure and ground state.", "The crystal's relaxation began in space group C2/c with 16 atoms in the primitive cell, and ended within 0.03 Å of the higher symmetry of space group Cccm.", "The crystal lies 25 meV per atom above another structure of this formula, one from our own calculations in space group C2/c.", "The ground state leaves out spin–orbit coupling, which is strong on Ru, and can change or remove the moments, and with them the order and any gap."]}, "run_times": {"this_property": ["HSE06 single point with band energies (32 atoms, 12 k-points, bands at 6 k-points, spin-polarised): 88 s on 32 vCPUs (Intel Xeon)."]}}